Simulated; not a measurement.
{"formula": "Sc5Se4", "space_group": "I4/m", "property": "plasma frequency and Fermi velocity", "method": {"name": "r²SCAN", "program": "The DFT code and BoltzTraP2 26.3.1", "known_error": "In our tests on 28 metals, its plasma frequencies missed the measured ones by 13% in the median and were mostly too high, most of all in the magnets Fe and FeSn, at 1.7 and 2.6 times the measured."}, "notes": ["BoltzTraP2 interpolated the bands from 1370 irreducible k-points. The sums over the Fermi surface are at 300 K, without spin–orbit coupling. The plasma frequency is Drude's, unscreened. All electrons are taken to have one mean free path λ, which isn't calculated. Correlations that make electrons heavier are left out.", "These are the figures of the magnetic order that is given, and can change much with that order."], "caution": "The crystal's structure or ground state is in some doubt; see the notes after the results.", "values": {"plasma_frequency_eV": 1.93, "rms_fermi_velocity_1e5_m_per_s": 2.23, "resistivity_times_mean_free_path_1e-16_ohm_m2": 33.2, "lowest_plasma_frequency_eV": 1.66, "highest_plasma_frequency_eV": 2.39, "resistivity_times_mean_free_path_along_best_axis_1e-16_ohm_m2": 20.1, "resistivity_times_mean_free_path_along_worst_axis_1e-16_ohm_m2": 49.5}, "structure": {"cell": {"a": 10.538, "c": 3.765}, "sites": [["Sc", "2a", 0, 0, 0], ["Sc", "8h", 0.2894, 0.3875, 0], ["Se", "8h", 0.0769, 0.2489, 0]], "relaxed_in": "r²SCAN", "starting_structure": "a calculated one from the Alexandria database"}, "ground_state": {"method": "r²SCAN", "program": "dft", "energy_above_hull_meV_per_atom": 121, "magnetic_order": "antiferromagnetic", "kind_of_order_is_decided_in_this_method": false}, "notes_on_the_results": {"notes": ["The plasma frequency is 1.66 eV in the ab plane and 2.39 along c, with a root mean square of 1.93. On their own k-mesh, these sums have 0.67 states per eV and atom at the Fermi level.", "The resistivity times λ is 49.5 × 10⁻¹⁶ Ω m² in the ab plane and 20.1 along c, with a harmonic mean of 33.2.", "The remaining notes are on the crystal's structure and ground state.", "The magnetic order is undecided, since the lowest states are too close to rank with confidence. Only some starts reach its moments, and DFT often gives such a metal moments that the real one lacks, so this one's may not be real."]}, "run_times": {"this_property": ["r²SCAN single point with band energies, 10 runs (18 atoms, 324 k-points, spin-polarised): from 43 s (bands at 36 k-points) to 3.0 min (bands at 685 k-points) on 16 vCPUs (AMD EPYC), summing to 18 min.", "BoltzTraP2, band interpolation and Boltzmann transport, 5 runs (18 atoms, 22 bands): from 4 s (36 irreducible k-points) to 14 s (1,370 irreducible k-points) on 4 vCPUs (Intel Xeon), summing to 32 s.", "Together these used 4.8 vCPU-hours."]}}